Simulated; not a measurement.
{"formula": "K3LiIrO4", "space_group": "C2/c", "property": "orbital make-up of the electronic states", "method": {"name": "r²SCAN, with Löwdin's projections of the states", "program": "our DFT code", "known_error": "In our tests on 61 crystals, our DFT code and VASP agreed within 0.05 eV on a centre and 1 point on a share nine times in ten, but another choice of orbitals often changes a share by 10 to 60% of itself, and typically moves a centre by 0.1 eV, or by 0.3 for an early metal's d and 0.7 for a metal's p."}, "notes": ["Our DFT code projects the states on free atoms' orbitals, made orthogonal by Löwdin's method, and our own script averages over energy, so counts and shares are approximate.", "A shell's centre is the mean energy of the middle 80% of its filled states, over all its element's atoms, and its marks are the means around their 10% and 90% points. Its count includes its share of the bonds, so a formally empty shell has one too.", "What a shell has below the lowest energy that is counted, as in the 2s bands of N, O and F, is left out, so its count can be short.", "Energies are from the valence-band top, and states are counted down to −12 eV, or −17 for K 3p. A shell may have gaps between its marks, so its centre is a mean and needn't be a level. Weight in a distant band can pull a mark far out, and the centre too.", "The shares of the highest filled and the lowest empty state are means over any states that are degenerate with them. Those within 0.3 eV can differ, since a flatter band nearby can outweigh that state.", "The rest of the states lies in shells that aren't named, such as most elements' outer s, or in no orbital, as between the atoms. Most metals' empty p shells aren't projected on, so their neighbours' counts and shares take in part of that weight.", "These states are calculated without spin–orbit coupling, which would split Ir 5d.", "The remaining notes are on the crystal's structure and ground state.", "With spin–orbit coupling a gap in r²SCAN is usually too narrow, so it needn't be nearer the real one than the gap without.", "The magnetic orders were compared without spin–orbit coupling, which is strong on Ir, and can change which is lowest.", "r²SCAN can choose the wrong magnetic order, or give one to a crystal that really has none."], "caution": "The crystal's structure or ground state is in some doubt; see the notes after the results.", "values": {"filled_shells": {"K 3p": {"electrons_per_atom": 5.9, "centre_eV": -13.55, "lower_mark_eV": -13.9, "upper_mark_eV": -13.2}, "Ir 5d": {"electrons_per_atom": 6.6, "centre_eV": -3.75, "lower_mark_eV": -6.0, "upper_mark_eV": -0.4}, "O 2p": {"electrons_per_atom": 5.1, "centre_eV": -2.95, "lower_mark_eV": -5.5, "upper_mark_eV": -1.1}}, "shares_within_0.3_eV_of_the_valence_band_top_percent": {"O 2p": 52, "Ir 5d": 43, "the rest": 5}, "shares_within_0.3_eV_of_the_conduction_band_bottom_percent": {"Ir 5d": 52, "O 2p": 44, "the rest": 4}, "shares_of_the_highest_filled_state_percent": {"O 2p": 54, "Ir 5d": 42, "the rest": 4}, "shares_of_the_lowest_empty_state_percent": {"Ir 5d": 53, "O 2p": 42, "the rest": 5}}, "structure": {"cell": {"a": 10.671, "b": 9.657, "c": 5.876, "beta": 104.23}, "sites": [["K", "4e", 0, 0.0953, 0.25], ["K", "8f", 0.1545, 0.4111, 0.4751], ["Li", "4e", 0, 0.7691, 0.25], ["Ir", "4c", 0.25, 0.25, 0], ["O", "8f", 0.0886, 0.3237, 0.0296], ["O", "8f", 0.1575, 0.1381, 0.7436]], "relaxed_in": "r²SCAN", "starting_structure": "a calculated one from the Materials Project"}, "ground_state": {"method": "r²SCAN", "program": "our DFT code", "energy_above_hull_meV_per_atom": 0, "magnetic_order": "antiferromagnetic"}, "notes_on_the_results": {"notes": ["The highest energy at which K 3p holds most of the states is −13.12 eV, and the next band begins 6.90 eV above that.", "The remaining notes are on the crystal's structure and ground state.", "The ground state's band edges weren't searched for again with spin–orbit coupling, so its gap with that may be too wide.", "Without a U, the gap in r²SCAN of a compound with moments on an open d shell can be several times too narrow."]}, "run_times": {"this_property": ["Our DFT code, r²SCAN single point with density of states (36 atoms, 45 k-points, 360-point k-mesh for the density of states, spin-polarised): 2.1 min on 16 vCPUs (AMD EPYC)."]}}